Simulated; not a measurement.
{"what": "The least recoil energy that knocks SiH off a surface, as in sputtering and in the ion step of plasma atomic layer etching", "surface": "Si₀.₅Ge₀.₅(100)-(2×1), with one H on each dimer atom, then modified (added O: 8 in the cell, or 6.5 per nm²)", "kick": "It's given to the group SiH, led by its Si, along the outward normal.", "series": "Other records change the material, its ending, the modifier, its coverage, the kicked atoms or the angle.", "method": "Born–Oppenheimer molecular dynamics in plane-wave PAW DFT, with r²SCAN in VASP, a cutoff of 400 eV and no dipole correction. It has a shifted 2×2 mesh, Gaussian smearing of 0.08 eV, whose free energy it follows, and the PAW files Ge, H, O and Si.", "search": "The kicked atoms are given one common velocity, and the rest start still, at 0 K. Velocity Verlet moves them on VASP's forces, with no thermostat and a time step that keeps each move under about 0.1 Å. As bonds stretch, the electrons are solved again from spin-polarised starts, and a lower state is taken. A trial near the threshold then goes back to about where that state became the lower. The energy that it still gains is added to the outward motion of the kicked atoms and their ligands. A trial ends once the leading atom has turned back, or has come clear, with whatever it carries, by 2.5 Å more than the covalent radii's sum and at least 4 Å, or by 0.8 Å less once it's over the whole slab and pulled by under 0.2 eV/Å. One that does neither in 1.6 ps or 700 steps, or that nears the slab's next image, counts as not leaving. One that is clear counts as leaving if it has energy to spare. That is its kinetic energy along the normal, less the binding that remains and the numerical drift of the total energy, of which a hot molecule, or one with atoms that weren't kicked, is charged only its rise's share. The binding comes from the slab and the fragment calculated apart, each neutral and as it stands. Kicks are tried until one that takes it off and one that doesn't lie within 6%. That assumes that a stronger kick never does less, which can fail where the atom runs into others or can take them with it. Where that seemed likely, a weaker kick was tried too.", "limits": "This is one site and one direction, and counts only the first flight. What leaves is taken to be neutral, and the electrons stay in their lowest state that was found. Their total spin is free to change, which a real flight may be too quick for, and would then cost more. There are no vibrations, which would spread the threshold, and no spin–orbit coupling, which would lower it for a heavy open-shell atom. It isn't the ion energy at which sputtering begins, since an ion passes on only part of its energy, and that has to be turned outwards.", "check_against_measurements": "Three thresholds in r²SCAN were checked against electron-beam damage. A threshold's largest part is the energy to free an atom, which was checked by 24 elements' cohesive energies, without zero-point or spin–orbit terms. In r²SCAN those are a mean of 0.36 eV (6%) off, and the differences between elements 0.51 eV (25%), of which 94% have the right sign. The three thresholds meet the marks that were set beforehand, and those differences miss theirs, of 20%. Neither check has a surface of this sort, so it's unchecked.", "slab": "Ge₂₈H₂₄O₈Si₂₈, over 122 Å². The slab was cut from the bulk crystal, with 7 atomic layers and an H-capped back. The lowest 2 layers and their H are held. Of the surface before its modification: The alloy is one random arrangement, with each layer half Ge and every dimer Si–Ge, whereas Ge gathers at a real face. The modified layer is the lowest, in r²SCAN+rVV10 in our DFT code, of those that learned potentials proposed after 5,701 trial structures. A plasma leaves a layer that is less ordered, and often thicker. Its lattice is r²SCAN+rVV10's, from our DFT code. Its free atoms were relaxed in r²SCAN in VASP, to a largest force of 0.03 eV/Å.", "threshold_in_r²SCAN": {"eV": 18.9, "between_eV": [18.41, 19.42], "found": "as the middle of those two kicks, to within 2.7%", "the_Si_leaves_just_above_it_as": "SiHO"}, "the_kicked_atoms": {"about": "In r²SCAN, before the kick. Bonds are judged by distance, up to 1.25 times the covalent radii's sum, but none is counted between a compound's cations, and only one for an H on a non-metal. Bader's charges scatter by about 0.1 e between like atoms, and divide a bond between the host's own atoms unreliably.", "kicked_mass_Da": 29.1, "depth_of_the_Si_under_the_highest_atom_Å": 1.21, "bonds_to_the_rest_Å": {"Si–O": [1.61, 1.63, 1.64]}, "bonds_within_the_group_Å": {"Si–H": [1.47]}, "Bader_charges_e": {"the_kicked_Si": 3.07, "the_whole_group": 2.43, "mean_of_the_atoms_that_hold_it": {"O": -1.57}}, "the_slab's_gap_on_these_k_points_eV": 1.89}, "frozen_removal_energy": {"about": "The energy to take the kicked atoms far away with every atom frozen, theirs and the slab's, as single points on the r²SCAN structure. The slab and the free atoms are each neutral, and each the lowest that a few starting spins led to. The other methods start from r²SCAN's electronic states, and only rVV10 has long-range dispersion. Nothing relaxes, so it's more than a desorption energy.", "eV": {"r²SCAN": 14.42, "r²SCAN+rVV10": 14.57, "PBEsol": 14.08, "RPBE": 12.73, "HSE06": 14.69}, "the_methods": "agree that it costs energy", "spread_eV": 1.96, "spread_%_of_r²SCAN's": 13.6, "moments_in_r²SCAN_μB": {"free SiH": 1, "the slab that is left": 2.86}}, "trials_in_r²SCAN": [{"kick_eV": 18.41, "outcome": "the Si turned back", "after_fs": 164, "steps_calculated": 163, "highest_rise_of_the_group's_centre_Å": 2.52, "gained_by_changes_of_spin_state_eV": 0.04, "drift_of_the_total_energy_%_of_the_kick": 2.0}, {"kick_eV": 19.42, "outcome": "SiHO leaves", "after_fs": 110, "steps_calculated": 120, "highest_rise_of_the_group's_centre_Å": 2.93, "kinetic_energy_along_the_normal_eV": 0.92, "binding_that_remains_eV": 0.15, "spare_eV": 0.73, "gained_by_changes_of_spin_state_eV": 0.02, "drift_of_the_total_energy_%_of_the_kick": 0.8}, {"kick_eV": 20.49, "outcome": "SiHO leaves", "after_fs": 107, "steps_calculated": 125, "highest_rise_of_the_group's_centre_Å": 3.5, "kinetic_energy_along_the_normal_eV": 1.87, "binding_that_remains_eV": 0.09, "spare_eV": 1.72, "gained_by_changes_of_spin_state_eV": 0.03, "drift_of_the_total_energy_%_of_the_kick": 0.9}], "the_slowest_flight_that_left": {"about": "In r²SCAN, after the kick of 19.42 eV. The rise, the kinetic energy and the pull are along the normal, for the centre of mass of the kicked atoms with any ligands that hung on them, less any that have broken away. Their moment is that within the PAW spheres, which hold only part of it.", "columns": ["fs", "rise_Å", "kinetic_energy_eV", "the_cell's_potential_energy_eV", "pull_back_eV_per_Å", "moment_μB"], "rows": [[4.81, 0.53, 16.83, 2.56, 8.25, 0.0], [9.77, 1.02, 12.07, 6.69, 10.69, 0.0], [16.8, 1.56, 6.5, 10.49, 9.15, 0.22], [25.07, 2.01, 2.72, 12.26, 8.22, 0.32], [47.26, 2.5, 0.74, 11.62, 0.47, 0.3]], "hardest_pull_eV_per_Å": 10.72, "at_a_rise_of_Å": 1.09, "as_SiHO_comes_clear": {"angle_from_the_normal_deg": 42, "kinetic_energy_of_its_sideways_motion_eV": 0.75, "kinetic_energy_of_its_rotation_and_vibration_eV": 2.2, "kinetic_energy_of_the_slab_eV": 4.13, "largest_move_of_an_atom_of_the_slab_Å": 2.84}}, "tests_of_the_method": {"The frozen removal energy in r²SCAN on a Γ-centred 3×3 mesh": {"eV": 14.43, "difference_eV": 0.0, "difference_%": 0.0}}, "structure": {"about": "In Å, with atoms counted from 0.", "cell": [[11.067, 0.0, 0.0], [0.0, 11.067, 0.0], [0.0, 0.0, 25.5]], "symbols": ["Si", "Si", "Ge", "Si", "Ge", "Si", "Ge", "Ge", "Ge", "Si", "Ge", "Si", "Si", "Si", "Ge", "Ge", "H", "H", "H", "H", "H", "H", "H", "H", "H", "H", "H", "H", "H", "H", "H", "H", "Si", "Ge", "Ge", "Si", "Ge", "Si", "Si", "Ge", "Si", "Ge", "Si", "Ge", "Si", "Ge", "Ge", "Si", "Ge", "Si", "Si", "Ge", "Si", "Ge", "Ge", "Si", "Ge", "Si", "Si", "Ge", "Ge", "Ge", "Si", "Si", "Si", "Ge", "Si", "Ge", "Si", "Ge", "Si", "Ge", "H", "H", "H", "H", "H", "H", "H", "O", "O", "O", "O", "O", "O", "H", "O", "O"], "positions": [[8.3, 5.533, 2.959], [0.0, 8.3, 2.959], [8.3, 0.0, 2.959], [0.0, 2.767, 2.959], [2.767, 5.533, 2.959], [5.533, 8.3, 2.959], [2.767, 0.0, 2.959], [5.533, 2.767, 2.959], [9.683, 4.15, 4.343], [1.383, 6.917, 4.343], [9.683, 9.683, 4.343], [1.383, 1.383, 4.343], [4.15, 4.15, 4.343], [6.917, 6.917, 4.343], [4.15, 9.683, 4.343], [6.917, 1.383, 4.343], [7.483, 4.721, 2.046], [9.133, 6.326, 2.044], [0.831, 9.102, 2.049], [10.237, 7.505, 2.044], [7.467, 10.225, 2.018], [9.121, 0.841, 2.006], [10.257, 1.954, 2.036], [0.807, 3.582, 2.037], [3.584, 6.371, 2.0], [1.93, 4.685, 2.029], [6.342, 9.119, 2.042], [4.724, 7.488, 2.036], [1.928, 10.234, 2.017], [3.598, 0.842, 2.015], [6.372, 3.599, 2.017], [4.704, 1.916, 2.021], [0.045, 5.548, 5.678], [2.742, 8.293, 5.763], [11.079, 0.037, 5.792], [2.777, 2.77, 5.641], [5.529, 5.528, 5.72], [8.249, 8.297, 5.685], [5.504, 11.057, 5.727], [8.359, 2.723, 5.835], [1.525, 4.233, 6.972], [4.133, 6.899, 7.221], [1.407, 9.709, 7.139], [4.074, 1.343, 7.09], [6.913, 4.151, 7.071], [9.667, 6.925, 7.013], [6.757, 9.558, 7.119], [9.525, 1.127, 7.272], [2.714, 5.48, 8.588], [5.492, 8.228, 8.633], [2.825, 10.936, 8.558], [5.509, 2.784, 8.406], [8.203, 5.605, 8.345], [11.022, 8.366, 8.44], [8.106, 10.876, 8.606], [-0.164, 2.9, 9.288], [4.228, 4.13, 9.961], [6.95, 6.865, 9.839], [4.073, 9.529, 9.967], [6.886, 1.499, 9.92], [9.397, 4.466, 10.007], [1.152, 6.837, 9.9], [9.614, 9.58, 9.936], [1.776, 1.539, 11.079], [5.982, 5.191, 11.118], [8.657, 7.831, 11.189], [5.426, 0.765, 11.591], [7.644, 3.427, 11.245], [10.39, 6.152, 11.28], [2.587, 8.164, 11.261], [0.389, 10.323, 12.321], [3.774, 2.508, 11.715], [8.151, 8.273, 12.576], [8.049, 3.047, 12.684], [10.788, 5.734, 12.649], [-0.438, 10.24, 13.528], [3.691, 3.214, 13.078], [3.387, 7.382, 12.324], [5.571, 5.649, 12.474], [1.969, 11.755, 9.701], [1.229, 0.651, 12.317], [0.674, 2.658, 10.655], [10.509, 10.461, 10.991], [0.705, 3.248, 7.979], [4.771, 10.374, 11.201], [6.097, 0.603, 12.904], [1.392, 9.069, 12.297], [10.192, 12.626, 8.732]], "held_atoms": [0, 1, 2, 3, 4, 5, 6, 7, 8, 9, 10, 11, 12, 13, 14, 15, 16, 17, 18, 19, 20, 21, 22, 23, 24, 25, 26, 27, 28, 29, 30, 31], "kicked_atoms": [70, 75], "direction_of_the_kick": [0, 0, 1], "moves_of_over_0.2_Å_by_the_end_of_the_trial_at_19.42_eV": {"Si 40": [-0.03, -0.09, 0.28], "Si 42": [0.0, 0.12, 0.21], "Si 50": [-0.22, -0.09, 0.58], "Ge 53": [-0.1, 0.18, 0.14], "Si 55": [-0.01, -0.16, 0.22], "Ge 61": [-0.04, 0.11, 0.17], "Si 62": [0.17, 0.24, 0.29], "Si 63": [-1.01, -0.7, 0.43], "Ge 69": [-0.16, 0.15, 0.13], "Si 70": [2.08, -0.26, 2.97], "Ge 71": [-0.26, -0.16, 0.13], "H 75": [4.49, -0.39, 1.95], "H 77": [-2.0, 1.96, -0.45], "O 79": [0.02, -0.5, 0.91], "O 80": [0.59, 0.48, 0.28], "O 81": [-0.42, -0.43, 0.28], "O 82": [0.1, 0.39, 0.18], "O 83": [0.38, -0.06, 0.63], "O 84": [0.19, -0.15, 0.08], "O 86": [0.54, 1.12, 4.76]}}, "run_times": ["r²SCAN relaxation in VASP (88 atoms): 1,175 s on 32 vCPUs (AMD EPYC).", "single point in VASP (r²SCAN), 6 runs (85 to 88 atoms): 95 to 2,767 s each on 32 vCPUs (AMD EPYC, Intel Xeon).", "single points of a free atom or molecule in VASP, in several spin states (r²SCAN), 3 runs (2 to 3 atoms): 39 to 261 s each on 16 vCPUs (AMD EPYC, Intel Xeon).", "a leg of a r²SCAN trajectory in VASP, 10 runs (88 atoms): 2,358 to 5,282 s each on 32 vCPUs (AMD EPYC, Intel Xeon).", "single points in VASP (r²SCAN, r²SCAN+rVV10, PBEsol, RPBE), 2 runs (86 to 88 atoms): 159 to 1,378 s each on 32 vCPUs (AMD EPYC).", "single points of a free atom or molecule in VASP, in several spin states (r²SCAN, r²SCAN+rVV10, PBEsol, RPBE) (2 atoms): 109 s on 16 vCPUs (AMD EPYC).", "r²SCAN single point in VASP, with Bader's charges by critic2 (88 atoms): 111 s on 32 vCPUs (AMD EPYC).", "single points in VASP (r²SCAN, HSE06), 2 runs (86 to 88 atoms): 901 to 6,478 s each on 32 vCPUs (AMD EPYC).", "single points of a free atom or molecule in VASP, in several spin states (r²SCAN, HSE06) (2 atoms): 68 s on 16 vCPUs (AMD EPYC)."]}